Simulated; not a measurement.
{"formula": "TiO2", "space_group": "P4_2/mnm", "property": "relaxed structure and ground state", "method": {"name": "rev-vdW-DF2", "program": "VASP 6.6.1", "in_general": "The crystal is relaxed with density functional theory in VASP, a plane-wave PAW code, using rev-vdW-DF2, a nonlocal van der Waals functional, with spin. DFT starts from a learned potential's guess (PET-MAD or PET-OMat) where that lies near the starting structure, and from the starting structure too where the guess goes far. A few collinear magnetic orders are tried wherever a moment survives, and the relaxation keeps the starting symmetry unless such an order lowers it. All this is at 0 K, for perfectly ordered crystals, without zero-point energy, spin–orbit coupling or a Hubbard U. VASP gives the energies, forces and stresses, and our own optimiser moves the atoms and the cell, with the stress corrected for the finite cutoff."}, "structure": {"cell": {"a": 4.614, "c": 2.956}, "sites": [["Ti", "2a", 0, 0, 0], ["O", "4f", 0.3044, 0.3044, 0]], "relaxed_in": "rev-vdW-DF2", "starting_structure": "a measured one from the Crystallography Open Database", "before_relaxation": {"space_group": "P4_2/mnm", "cell": {"a": 4.592, "c": 2.957}, "sites": [["Ti", "2a", 0, 0, 0], ["O", "4f", 0.305, 0.305, 0]]}}, "values": {"volume_Å3_per_atom": 10.49, "density_g_per_cm3": 4.21, "formation_energy_eV_per_atom": -3.214, "band_gap_eV": 1.83, "least_direct_gap_eV": 1.83, "magnetic_order": "none"}, "measured": ["Measured at 300 K: a = 4.592 Å and c = 2.957 Å (Swope et al., American Mineralogist 80, 448, 1995; COD 9001681). The relaxed volume is 0.9% larger. In the measured cell, the relaxed fractional coordinates put every atom within 0.01 Å of its measured place."], "notes_on_the_results": {"notes": ["Relaxed TiO₂: space group P4_2/mnm, 6 atoms in the primitive cell, 10.49 Å³ per atom, 4.21 g/cm³", "Neighbours: Ti has 6 O (4 at 1.95 and 2 at 1.99 Å) [TiO₆ octahedron, angles 82 to 98°]. O has 3 Ti (2 at 1.95 and 1 at 1.99 Å). The shortest Ti–Ti distance is 2.96 Å.", "Formation energy: −3.214 eV per atom, from ω-Ti (space group P6/mmm; rev-vdW-DF2 puts this form 11 meV per atom lower than hcp Ti) and O₂ molecules.", "Magnetism: no moments survive from a start with parallel spins.", "Band gap (rev-vdW-DF2): 1.83 eV, direct, at Γ."]}, "run_times": {"this_calculation": ["VASP, rev-vdW-DF2 single point, 2 runs (6 atoms): 27 s (72 k-points, spin-polarised, light settings) and 40 s (300 k-points) on 16 vCPUs (AMD EPYC).", "The learned potential PET-OMat, finite-difference Hessian to precondition DFT's relaxation (6 atoms): 9 s on 4 vCPUs (AMD EPYC).", "VASP, rev-vdW-DF2 relaxation (6 atoms, 72 k-points, 3 steps): 38 s on 16 vCPUs (AMD EPYC).", "VASP, rev-vdW-DF2 single point with band energies (6 atoms, 144 k-points, bands at 139 k-points): 46 s on 16 vCPUs (AMD EPYC).", "Together these used 41 vCPU-minutes."]}}